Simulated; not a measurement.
{"material": "P-3m1 SiTe₂(01-11) on C2/m CuAl(10-1)", "family": "joints between two conductors", "design": {"substrate": "CuAl", "film": "SiTe2", "fit": 1}, "method": "One abrupt interface between two stoichiometric slabs in vacuum, at 0 K, with the film strained to the substrate. Indices are on the axes of each space group's standard setting. Each crystal was relaxed beforehand in r²SCAN+rVV10 in VASP. The learned potential PET-MAD ranked its faces and endings, and with D3 chose the arrangement, and but for magnetic metals and some other magnets set the film's thinning and inner displacements and each slab's far face, which DFT holds as they are. r²SCAN+rVV10 in our DFT code (PAW, 480 eV, dipole correction) relaxed up to 6 Å on each side of the interface, and the same atoms of each slab alone, for up to three pairs of endings. The values are those of the pair with the highest work of separation less the cost of its two cuts, which is the potential's less what the bare slabs gain in DFT.", "check_against_measurements": {"summary": "The works were compared with published values for 30 pairs. The 6 pairs of solid elements, whose values rest on estimated surface energies, were 0.27 J/m² off (root mean square), but the 24 of a metal on a carbide, nitride or boride, mostly measured as liquid drops and then raised by 28% (the median by which the solid metals' calculated surface energies exceed their liquids' measured surface tensions), were 1.3 J/m² too high on average, and their differences hardly beat predicting none (1.15 against 1.26 J/m²). The work functions of 41 faces, nearly all of elements, were 0.31 eV off, and 0.11 eV too low on average. Works between other compounds, and the distance, are unchecked. About a fifth of the library was added after this comparison: most of its magnets, ordered alloys and semimetals, every crystal of over 24 atoms, and those with Pr, Nd or a noble gas.", "properties": {"work of separation": {"bar": "missed, with an error in a change of 1.18 J/m², against a bar of 0.45 and 1.44 for predicting no change", "least_change_taken_as_resolved": "1.45 J/m²"}, "contact potential": {"bar": "missed, with an error in a change of 0.41 eV, against a bar of 0.30 and 0.82 for predicting no change", "least_change_taken_as_resolved": "0.45 eV"}}}, "warnings": ["Nothing tests how far the two crystals would react in time, or whether this interface could be grown. Other faces, endings or oxygen contents can give very different values."], "caution": "Some of these results are doubtful; see the notes after them.", "substrate": {"formula": "CuAl", "space_group": "C2/m", "lattice_lengths_A": [11.932, 4.062, 6.834], "face": "(10-1)", "cells_in_the_ending": 1, "outer_planes_before_relaxing": "Al, CuAl at 0.9 Å, Al at 1.3 Å, Cu₃Al at 2.1 Å", "on_the_relaxed_bare_face": "each element's outermost atom lies at a depth of 0.0 Å for Al and 0.8 Å for Cu", "bare_work_function_eV": 4.36}, "film": {"formula": "SiTe2", "space_group": "P-3m1", "lattice_lengths_A": [3.786, 3.786, 6.783], "face": "(01-11)", "cells_in_the_ending": 1, "outer_planes_before_relaxing": "SiTe, Te at 0.6 Å, SiTe at 3.1 Å", "on_the_relaxed_bare_face": "each element's outermost atom lies at a depth of 0.0 Å for Te and 0.9 Å for Si", "note": "The lattice lengths are the unstrained crystal's, and the bare levels the strained film's.", "bare_work_function_eV": 4.29}, "fit": "4 cells of SiTe₂(01-11) on 3 of CuAl(10-1), with [10-1-1] along [101], in 119.4 Å² and 168 atoms; the film is strained by +4.4% and +0.3% in the plane and −1.8% along its normal", "values": {"work_of_separation_J_per_m2": 0.83, "shortest_distance_across_A": 2.38, "contact_potential_eV": -0.07}, "standard_errors": {}, "definitions": {"work_of_separation_J_per_m2": "The energy to part the interface into two relaxed slabs, with the film still strained.", "shortest_distance_across_A": "The shortest distance between an atom of the substrate and one of the film.", "contact_potential_eV": "The film's work function less the substrate's, on the bare faces that join."}, "search": ["the learned potential PET-MAD, with D3's dispersion, relaxed 48 placings of 3 pairs of endings, and has a work of separation of 0.89 J/m² for this one", "CuAl ends, before relaxing and in one cell of its face, in Al, CuAl at 0.9 Å, Al at 1.3 Å, Cu₃Al at 2.1 Å", "SiTe₂ ends, before relaxing and in one cell of its face, in SiTe, Te at 0.6 Å, SiTe at 3.1 Å"], "other_endings": ["in the same DFT with CuAl ending in CuAl, Al at 0.5 Å, Cu₃Al at 1.3 Å, Al at 2.1 Å, which ranks 0.04 J/m² behind: contact potential −0.24 eV and work of separation 0.77 J/m², with a bare work function of 4.53 eV for CuAl and Si–Cu nearest across (its joined cell's furthest atom, of Si, moved 1.20 Å; less sure, for a rearranged bare slab and a slab that may have changed form)", "in the same DFT with CuAl ending in Cu, Al at 0.3 Å, Cu₃Al at 1.1 Å, Al at 1.9 Å, which ranks 0.19 J/m² behind: contact potential −0.10 eV and work of separation 0.67 J/m², with a bare work function of 4.39 eV for CuAl and Si–Cu nearest across (its joined cell's furthest atom, of Te, moved 0.88 Å; less sure, for a rearranged bare slab and a slab that may have changed form)"], "bonding": "shortest distance across 2.38 Å (Si–Cu, the film's atom first); contacts within 1.17 times their covalent radii and 0.7 Å of both atoms' shortest: Si–Cu 1.7 per nm² at 2.38–2.49 Å, Si–Al 1.7 per nm² at 2.47–2.49 Å, Te–Al 9.2 per nm² at 2.61–2.89 Å, Te–Cu 4.2 per nm² at 2.66–2.87 Å", "structure": {"cell_A": [[0.0, 9.795, 0.0], [-12.187, 0.0, 0.0], [0.0, 0.0, 38.4]], "symbols": "Cu Al Cu Cu Al Cu Al Cu Al Al Cu Al Cu Cu Al Cu Al Cu Al Al Cu Al Cu Cu Al Cu Al Cu Al Al Cu Al Cu Cu Al Cu Al Cu Al Al Cu Al Cu Cu Al Cu Al Cu Al Al Cu Al Cu Cu Al Cu Al Cu Al Al Cu Al Cu Cu Al Cu Al Cu Al Al Cu Al Cu Cu Al Cu Al Cu Al Al Cu Al Cu Cu Al Cu Al Cu Al Al Cu Al Cu Cu Al Cu Al Cu Al Al Cu Al Cu Cu Al Cu Al Cu Al Al Cu Al Cu Cu Al Cu Al Cu Al Al Te Si Te Te Si Te Te Si Te Te Si Te Te Si Te Te Si Te Te Si Te Te Si Te Te Si Te Te Si Te Te Si Te Te Si Te Te Si Te Te Si Te Te Si Te Te Si Te", "substrate_atoms": 120, "positions_from_the_learned_potential_A": [[-6.09, 6.04, 7.3], [-6.09, 8.54, 7.81], [-4.06, 7.26, 8.11], [-8.12, 9.78, 8.35], [-4.06, 4.83, 7.99], [-4.06, 2.51, 8.59], [-6.09, 1.27, 8.96], [-6.09, 3.86, 9.18], [-6.09, 6.32, 9.65], [-4.06, 8.22, 10.32], [-4.06, 1.04, 10.6], [-4.06, 3.77, 10.77], [-6.09, 2.4, 11.45], [-6.1, 4.89, 11.66], [-6.09, 0.01, 11.57], [-6.09, 7.44, 11.82], [-8.12, 6.12, 12.41], [-8.12, 8.75, 12.72], [-8.12, 1.55, 12.93], [-6.09, 3.39, 13.7], [-6.09, 5.98, 13.91], [-6.09, 8.61, 14.22], [-8.14, 7.3, 14.9], [-8.13, 0.02, 15.01], [-8.13, 4.93, 15.0], [-8.13, 2.56, 15.13], [-6.09, 1.21, 15.77], [-6.09, 3.85, 16.06], [-6.11, 6.49, 16.28], [-8.15, 8.33, 17.15], [-4.06, 1.08, 17.28], [-4.06, 3.68, 17.58], [-6.1, 2.36, 18.19], [-6.06, 4.98, 18.24], [-6.15, 9.79, 18.5], [-6.13, 7.44, 18.47], [-8.05, 6.03, 19.25], [-8.07, 8.55, 19.72], [-8.11, 1.72, 19.63], [-6.08, 3.69, 20.21], [-2.03, 6.04, 7.3], [-2.03, 8.54, 7.81], [-12.19, 7.26, 8.11], [-4.06, 9.78, 8.35], [-0.0, 4.83, 7.99], [-12.19, 2.51, 8.59], [-2.03, 1.27, 8.96], [-2.03, 3.86, 9.18], [-2.03, 6.32, 9.65], [-0.0, 8.22, 10.32], [-0.0, 1.04, 10.6], [-12.19, 3.77, 10.77], [-2.03, 2.4, 11.45], [-2.03, 4.89, 11.66], [-2.03, 0.01, 11.57], [-2.03, 7.44, 11.82], [-4.06, 6.12, 12.41], [-4.06, 8.75, 12.72], [-4.06, 1.55, 12.93], [-2.03, 3.39, 13.7], [-2.03, 5.98, 13.91], [-2.03, 8.61, 14.22], [-4.06, 7.28, 14.85], [-4.06, 0.02, 15.0], [-4.05, 4.92, 15.03], [-4.05, 2.55, 15.12], [-2.02, 1.19, 15.83], [-2.03, 3.83, 16.08], [-2.02, 6.44, 16.32], [-4.05, 8.33, 17.06], [-12.18, 1.1, 17.3], [-12.18, 3.72, 17.63], [-2.03, 2.37, 18.29], [-2.08, 4.91, 18.35], [-2.01, 0.01, 18.59], [-2.06, 7.44, 18.49], [-4.1, 6.14, 19.09], [-4.11, 8.72, 19.47], [-4.1, 1.47, 19.69], [-1.95, 3.49, 20.45], [-10.16, 6.04, 7.3], [-10.16, 8.54, 7.81], [-8.12, 7.26, 8.11], [-0.0, 9.78, 8.35], [-8.12, 4.83, 7.99], [-8.12, 2.51, 8.59], [-10.15, 1.27, 8.96], [-10.16, 3.86, 9.18], [-10.16, 6.32, 9.65], [-8.13, 8.22, 10.32], [-8.13, 1.04, 10.6], [-8.12, 3.77, 10.77], [-10.16, 2.4, 11.45], [-10.16, 4.89, 11.66], [-10.15, 0.01, 11.57], [-10.16, 7.44, 11.82], [-12.19, 6.12, 12.41], [-12.19, 8.75, 12.72], [0.0, 1.55, 12.93], [-10.16, 3.39, 13.7], [-10.16, 5.98, 13.91], [-10.16, 8.61, 14.22], [-12.18, 7.29, 14.9], [-0.0, 0.02, 15.01], [-12.19, 4.92, 15.02], [-12.18, 2.55, 15.14], [-10.15, 1.21, 15.81], [-10.16, 3.87, 16.1], [-10.16, 6.48, 16.36], [-0.01, 8.34, 17.13], [-8.11, 1.09, 17.27], [-8.12, 3.75, 17.55], [-10.13, 2.45, 18.36], [-10.15, 4.97, 18.36], [-10.11, 0.04, 18.45], [-10.13, 7.43, 18.66], [-0.04, 6.11, 19.12], [-12.17, 8.75, 19.57], [-12.13, 1.56, 19.71], [-9.95, 3.86, 20.49], [-4.66, 0.37, 31.1], [-3.99, 2.65, 30.16], [-5.43, 4.6, 30.88], [-4.17, 2.99, 27.61], [-5.54, 4.93, 28.32], [-5.03, 7.37, 27.75], [-5.23, 4.56, 24.82], [-4.81, 7.17, 24.7], [-1.49, 2.68, 24.75], [-4.72, 7.04, 21.87], [-4.36, 9.67, 21.87], [-4.17, 3.02, 21.89], [-7.71, 7.72, 31.1], [-7.03, 0.2, 30.16], [-8.48, 2.15, 30.88], [-7.22, 0.54, 27.61], [-8.59, 2.48, 28.32], [-8.08, 4.92, 27.75], [-8.19, 2.16, 24.86], [-7.86, 4.78, 24.88], [-4.56, 0.14, 24.56], [-7.79, 4.65, 21.96], [-7.38, 7.42, 21.81], [-7.22, 0.41, 21.75], [-10.76, 5.27, 31.1], [-10.08, 7.55, 30.16], [-11.52, 9.5, 30.88], [-10.26, 7.88, 27.61], [-11.63, 0.03, 28.32], [-11.12, 2.47, 27.75], [-11.28, 9.38, 24.86], [-10.85, 2.23, 24.93], [-7.58, 7.6, 24.47], [-10.7, 1.83, 22.17], [-10.92, 5.46, 22.13], [-10.34, 7.9, 21.42], [-1.62, 2.82, 31.1], [-0.94, 5.1, 30.16], [-2.38, 7.05, 30.88], [-1.12, 5.44, 27.61], [-2.49, 7.38, 28.32], [-1.98, 0.02, 27.75], [-2.18, 6.92, 24.85], [-1.76, 9.52, 24.79], [-10.65, 5.2, 24.65], [-1.65, 9.43, 22.09], [-1.06, 2.12, 22.31], [-1.2, 5.77, 21.61]], "relaxed_positions_A": [[-6.09, 6.04, 7.3], [-6.09, 8.54, 7.81], [-4.06, 7.26, 8.11], [-8.12, 9.78, 8.35], [-4.06, 4.83, 7.99], [-4.06, 2.51, 8.59], [-6.09, 1.27, 8.96], [-6.09, 3.86, 9.18], [-6.09, 6.32, 9.65], [-4.06, 8.22, 10.32], [-4.06, 1.04, 10.6], [-4.06, 3.77, 10.77], [-6.09, 2.4, 11.45], [-6.1, 4.89, 11.66], [-6.09, 0.01, 11.57], [-6.09, 7.44, 11.82], [-8.12, 6.12, 12.41], [-8.12, 8.75, 12.72], [-8.12, 1.55, 12.93], [-6.09, 3.39, 13.7], [-6.09, 5.98, 13.91], [-6.09, 8.61, 14.22], [-8.15, 7.31, 14.93], [-8.12, 0.02, 15.02], [-8.14, 4.92, 15.01], [-8.13, 2.55, 15.12], [-6.09, 1.23, 15.79], [-6.09, 3.85, 16.08], [-6.12, 6.5, 16.31], [-8.14, 8.33, 17.23], [-4.05, 1.1, 17.26], [-4.06, 3.67, 17.59], [-6.09, 2.36, 18.27], [-6.06, 4.98, 18.26], [-6.13, 9.78, 18.49], [-6.14, 7.43, 18.51], [-8.06, 5.99, 19.26], [-8.03, 8.42, 19.97], [-8.06, 1.67, 19.68], [-5.98, 3.71, 20.24], [-2.03, 6.04, 7.3], [-2.03, 8.54, 7.81], [-12.19, 7.26, 8.11], [-4.06, 9.78, 8.35], [-0.0, 4.83, 7.99], [-12.19, 2.51, 8.59], [-2.03, 1.27, 8.96], [-2.03, 3.86, 9.18], [-2.03, 6.32, 9.65], [-0.0, 8.22, 10.32], [-0.0, 1.04, 10.6], [-12.19, 3.77, 10.77], [-2.03, 2.4, 11.45], [-2.03, 4.89, 11.66], [-2.03, 0.01, 11.57], [-2.03, 7.44, 11.82], [-4.06, 6.12, 12.41], [-4.06, 8.75, 12.72], [-4.06, 1.55, 12.93], [-2.03, 3.39, 13.7], [-2.03, 5.98, 13.91], [-2.03, 8.61, 14.22], [-4.07, 7.3, 14.89], [-4.05, 0.02, 15.0], [-4.04, 4.92, 15.04], [-4.05, 2.54, 15.11], [-2.01, 1.22, 15.85], [-2.02, 3.83, 16.12], [-2.03, 6.44, 16.33], [-4.05, 8.33, 17.14], [-12.17, 1.12, 17.3], [-12.19, 3.7, 17.69], [-2.02, 2.38, 18.36], [-2.1, 4.92, 18.37], [-2.03, 0.01, 18.63], [-2.07, 7.44, 18.5], [-4.09, 6.14, 19.17], [-4.14, 8.72, 19.61], [-4.1, 1.47, 19.68], [-1.92, 3.5, 20.51], [-10.16, 6.04, 7.3], [-10.16, 8.54, 7.81], [-8.12, 7.26, 8.11], [-0.0, 9.78, 8.35], [-8.12, 4.83, 7.99], [-8.12, 2.51, 8.59], [-10.15, 1.27, 8.96], [-10.16, 3.86, 9.18], [-10.16, 6.32, 9.65], [-8.13, 8.22, 10.32], [-8.13, 1.04, 10.6], [-8.12, 3.77, 10.77], [-10.16, 2.4, 11.45], [-10.16, 4.89, 11.66], [-10.15, 0.01, 11.57], [-10.16, 7.44, 11.82], [-12.19, 6.12, 12.41], [-12.19, 8.75, 12.72], [0.0, 1.55, 12.93], [-10.16, 3.39, 13.7], [-10.16, 5.98, 13.91], [-10.16, 8.61, 14.22], [-12.18, 7.29, 14.94], [0.01, 0.02, 15.03], [-12.19, 4.92, 15.03], [-12.18, 2.55, 15.12], [-10.15, 1.24, 15.83], [-10.17, 3.84, 16.15], [-10.16, 6.46, 16.39], [-0.05, 8.33, 17.16], [-8.11, 1.09, 17.27], [-8.12, 3.73, 17.58], [-10.11, 2.44, 18.46], [-10.16, 4.96, 18.4], [-10.13, 0.04, 18.48], [-10.12, 7.41, 18.69], [-0.08, 6.11, 19.19], [-12.19, 8.74, 19.59], [-12.13, 1.49, 19.75], [-10.01, 3.87, 20.57], [-4.75, 0.45, 31.23], [-4.07, 2.73, 30.29], [-5.51, 4.68, 31.01], [-4.25, 3.07, 27.74], [-5.62, 5.01, 28.45], [-5.12, 7.45, 27.88], [-5.23, 4.57, 25.0], [-4.84, 7.2, 25.1], [-1.53, 2.62, 24.86], [-4.57, 6.97, 21.84], [-4.36, 9.69, 21.9], [-4.15, 2.96, 21.96], [-7.8, 7.8, 31.23], [-7.12, 0.28, 30.29], [-8.56, 2.24, 31.01], [-7.3, 0.62, 27.74], [-8.67, 2.56, 28.45], [-8.16, 5.0, 27.88], [-8.16, 2.15, 25.01], [-7.9, 4.77, 25.03], [-4.61, 0.12, 24.69], [-7.75, 4.56, 21.97], [-7.18, 7.25, 21.86], [-7.23, 0.42, 21.85], [-10.84, 5.35, 31.23], [-10.17, 7.63, 30.29], [-11.61, 9.58, 31.01], [-10.35, 7.97, 27.74], [-11.72, 0.11, 28.45], [-11.21, 2.55, 27.88], [-11.31, 9.36, 25.01], [-10.88, 2.22, 25.01], [-7.59, 7.61, 24.43], [-10.69, 1.81, 22.23], [-10.88, 5.5, 22.21], [-10.37, 7.97, 21.37], [-1.7, 2.9, 31.23], [-1.03, 5.18, 30.29], [-2.47, 7.13, 31.01], [-1.21, 5.52, 27.74], [-2.58, 7.46, 28.45], [-2.07, 0.1, 27.88], [-2.24, 6.92, 25.03], [-1.82, 9.57, 24.91], [-10.67, 5.25, 24.73], [-1.66, 9.45, 22.23], [-1.03, 2.14, 22.4], [-1.15, 5.78, 21.7]], "largest_force_eV_per_A": 0.04}, "notes_on_the_results": {"warnings": ["The crystals have begun to react or mix, and the values include that. These atoms have lost at least half of their shortest bonds to their own crystal, and are bonded to the other: 1 Te of SiTe₂ (from Si to Al).", "Alone, the slab of CuAl has rearranged, moving an atom of Al by 1.5 Å. Its bare levels are that slab's, and the work is measured against it.", "Alone, the slab of SiTe₂ has rearranged, moving an atom of Te by 1.9 Å. Its bare levels are that slab's, and the work is measured against it.", "In the joined cell, through much of the slab of SiTe₂, some distances between neighbours have changed by about 0.5 Å beyond any strain, so it may no longer have the structure that is named."]}, "run_times": ["structure search with the learned potential PET-MAD and D3 (168 atoms): 481 s on 16 vCPUs (AMD EPYC).", "r²SCAN+rVV10 relaxation of a slab in our DFT code, 7 runs (48 to 168 atoms): 60 to 637 s each on 16 vCPUs (Intel Xeon).", "r²SCAN+rVV10 single point of a slab in our DFT code, 7 runs (48 to 168 atoms): 98 to 808 s each on 16 vCPUs (Intel Xeon)."]}